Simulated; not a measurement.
{"formula": "Sr2MgMoO6", "space_group": "I4/m", "property": "point defect", "of": {"defect": "Mg on Sr's site"}, "method": {"name": "DD-RSH-CAM supercell at one k-point, with the atoms held where r²SCAN left them after a search in PBEsol, and corrected for its size", "program": "VASP 6.6.1, with our DFT code for the band gap and the permittivities, and pydefect 0.10.1 for the correction", "known_error": "This sort of defect wasn't checked systematically, but donors' levels deeper than 0.1 eV were 0.4 eV from measured ones on average, and anion vacancies' 0.2 eV."}, "notes": ["Charges from +4 to −2 were calculated, in a supercell of 60 atoms whose images lie 9.6 Å apart. There, at one mean-value k-point, away from Γ, VASP relaxed 24 defect structures with PBEsol, and then, with r²SCAN, the best at each charge that the defect held. A relaxation stops, often at its first step in the second functional, once it is predicted to gain under 4 meV more in the first or 8 meV in the second, and that gain is counted. One that runs out of steps may have up to 50 meV left. The size correction (after Kumagai and Oba) uses a static permittivity of 21 to 25 by axis.", "VASP then ran DD-RSH-CAM on four of the defect's structures and on the perfect cell, with the atoms held. Those are the states that were stable in r²SCAN or might become so, and the hybrid hasn't tested any other charge. The valence-band top is the perfect cell's highest level, moved by r²SCAN's step from its k-point to the true top, and the gap of 4.6 eV is DD-RSH-CAM's by our DFT code. DD-RSH-CAM's share of exact exchange falls from 100% at short range to 23% at long range, which is the inverse of the crystal's electronic permittivity, and is half way between at 0.3 Å. Where a band edge is made of d levels whose shell isn't full, DD-RSH-CAM's gap can be far too wide: by 1 to 3 eV in the monoxides from MnO to NiO (Liu et al., 2020, J. Phys.: Condens. Matter 32, 015502). In our tests it is 0.7 eV too wide in TiO₂, whose shell is empty, and in LiCoO₂, whose cobalt has no moment, it is 6.5 eV where HSE06 gives 4.2.", "An electron that might trap itself beside it wasn't sought. This Mg has no valence electron left to give once the defect's charge is 0, so at +2 the further holes are on the host's atoms. Only the nearest neighbours are listed, so longer bonds may be left out.", "The remaining notes are on the crystal's structure and ground state.", "A measured crystal that otherwise matches it is reported with a distortion to a lower symmetry, which the calculated one lacks.", "The gap in r²SCAN is typically 20 to 30% too narrow, by our tests."], "caution": "Some of these results are doubtful; see the notes after them.", "values": {"host_band_gap_eV": 4.64, "stable_charges": [3, 2, 0], "transition_levels": [{"charges": "+3/+2", "above_valence_band_eV": 1.61, "below_conduction_band_eV": 3.03}, {"charges": "+2/0", "above_valence_band_eV": 2.06, "below_conduction_band_eV": 2.58}]}, "structure": {"cell": {"a": 5.559, "c": 7.96}, "sites": [["Sr", "4d", 0, 0.5, 0.25], ["Mg", "2a", 0, 0, 0], ["Mo", "2b", 0, 0, 0.5], ["O", "4e", 0, 0, 0.259], ["O", "8h", 0.2239, 0.2946, 0]], "relaxed_in": "r²SCAN", "starting_structure": "a calculated one from the Materials Project"}, "ground_state": {"method": "r²SCAN", "program": "our DFT code", "energy_above_hull_meV_per_atom": 0, "magnetic_order": "none"}, "notes_on_the_results": {"notes": ["As the Fermi level rises through the gap, the defect's charge goes from +3 to +2, then 0. (+3/+2) lies 1.61 eV above the valence-band top and 3.03 eV below the conduction-band bottom. (+2/0) lies 2.06 eV above the valence-band top and 2.58 eV below the conduction-band bottom. It takes more than one electron at once (negative U), and there the charge +1 lies 0.44 eV higher. No negative state was found to be stable in the gap.", "Counting from the valence-band top, the study from r²SCAN's energies, in HSE06's gap of 3.5 eV, has (+3/+2) at 0.66 eV; (+2/0) at 1.06 eV. That puts (+3/+2) 2.88 eV and (+2/0) 2.49 eV below HSE06's conduction-band bottom.", "At a charge of 0, it has 6 O at 2.06 to 2.65 Å, where Sr had 12 O at 2.61 to 3.00 Å (of which 6 O are now 3.32 to 3.53 Å away), and lies 0.8 Å off the site. At a charge of +2, it has 6 O at 2.07 to 3.06 Å, where Sr had 12 O at 2.61 to 3.00 Å (of which 6 O are now 2.97 to 3.48 Å away), and lies 0.7 Å off the site, and one O atom has moved 1.5 Å towards the defect's site, and two O have formed a bond of 1.51 Å. At a charge of +3, with one unpaired electron and 89% of the atoms' spin on two O, it has 7 O at 2.05 to 3.04 Å, where Sr had 12 O at 2.61 to 3.00 Å (of which 5 O are now 2.99 to 3.52 Å away), and lies 0.8 Å off the site, and one O atom has moved 1.6 Å towards the defect's site, and two O have formed a bond of 1.36 Å.", "At a charge of +3, DD-RSH-CAM leaves a force of 3.2 eV/Å, net of any in the perfect cell, on an atom, so that state might gain up to some tenths of an eV by relaxing.", "In the study in r²SCAN, but for the move of the valence-band top to HSE06's, the last hole at a charge of +3 and +2 is bound hardly more deeply, if at all, than one that traps itself in the perfect crystal, which gains 0.55 eV with its self-interaction avoided. So it may belong or pass to the host, and those charges may not be stable."]}, "run_times": {"this_property": ["Our DFT code, r²SCAN DFPT permittivity and Born charges with their ground state (10 atoms, 5×5×5 k-mesh, further k-points of its own for the field's response): 8 s on 16 vCPUs (AMD EPYC).", "Our DFT code, RPA@r²SCAN dielectric matrix at one q-point with its ground state (10 atoms, 4 k-points, 1,104 empty bands, 150 eV screening cutoff): 11 s on 16 vCPUs (AMD EPYC).", "Our DFT code, DD-RSH-CAM single point (10 atoms, 4×4×4 k-mesh): 18 s on 16 vCPUs (AMD EPYC).", "Our DFT code, DD-RSH-CAM's screened stand-in single point with band energies (10 atoms, 4×4×4 k-mesh, bands at 3 k-points): 34 s on 16 vCPUs (AMD EPYC).", "Our DFT code, r²SCAN single point (10 atoms, 4×4×4 k-mesh): 7 s on 4 vCPUs (AMD EPYC).", "Our DFT code, HSE06 single point with band energies (10 atoms, 4×4×4 k-mesh, bands at 3 k-points): 27 s on 16 vCPUs (AMD EPYC).", "Our DFT code, r²SCAN single point with band energies (10 atoms, 6×6×6 k-mesh, bands at 4 k-points): 8 s on 4 vCPUs (AMD EPYC).", "Our DFT code, r²SCAN DFPT Γ-point phonons, permittivity and Born charges with their ground state (10 atoms, 5×5×5 k-mesh, further k-points of its own for the field's response): 13 s on 16 vCPUs (AMD EPYC).", "pydefect, finite-size charge corrections, 39 runs: 2 to 4 s each on 4 vCPUs, summing to 1.7 min.", "Its runs, timed or not, include those on the perfect crystal, and the semilocal search for the defect's structures."]}}